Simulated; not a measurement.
{"material": "amorphous SiO₂/largely crystalline HfO₂ with an oxide layer of 50% Gd and 50% Ta", "family": "dipole layers between amorphous silica and largely crystalline hafnia", "design": {"dopant": "Gd", "codopant": "Ta", "share": 50}, "added_cations_1e14_per_cm2": {"Gd": 3.63, "Ta": 3.63}, "method": "Learned potentials made this structure. NEP89 quenched the two films, and PET-MAD relaxed them, and then, with every mass set to 25 u, melted the middle of the stack at 5000 K, held it at 3200 K for 4.5 ps, cooled it to 1400 K in 9 ps and then to 100 K, and relaxed it. r²SCAN in VASP at 420 eV (PAW, Γ point, dipole correction) then relaxed it for up to 12 steps, towards 0.12 eV/Å. Atoms tagged 0 stayed where the potentials put them, and those tagged 2 moved as one body. A threshold shift is the vacuum step of a blank, which is the same stack with a layer of HfO₂, less this stack's. The learned potential is poor for open 4f shells, so it melted Y in place of Gd, and only the DFT relaxation tells the two apart. There Gd is trivalent, with its 4f electrons held in the core, so their levels are left out of the gap. Our DFT code has no PAW file of Eu, Gd or Yb with 4f in the core, so VASP calculated these cells. The undoped ones are our DFT code's.", "check_against_measurements": "This method missed its check: for six elements, differences between mean shifts were 0.32 V off, where 0.25 was allowed and predicting no change gives 0.44. That supports a large change's direction, and not its size. The other quantities are unchecked. Measured with Gd alone, in other stacks: about −0.35 V from a cap of unknown dose, though +0.11 V without the gate's silicon overlayer (Caraveo-Frescas et al., Applied Physics Letters, 2012).", "limits": "There is no silicon channel, gate metal or fixed charge, and the layer was put at the interface by hand. The potentials have no explicit long-range electrostatics. PET-MAD's energies favour large dipoles more than r²SCAN's do, so it probably exaggerates differences between layers. The slab's free faces can set its gap. The melt's height is fixed by an assumed volume for each oxide, which the added thickness mostly repeats.", "note": "This is one small glass. Its step scatters from glass to glass by 0.6 to 1.2 V, depending on the layer, so only the mean of many is a prediction. A state's shares are of its weight inside VASP's PAW spheres, and another division would give other shares.", "zero_of_the_shifts": "The blank only adds HfO₂ to HfO₂, which should shift nothing, yet its vacuum step lies 0.26 ± 0.05 V from that of the stack with no layer, for an unknown cause. So the zero of these shifts is unsure by about that much, and those from the blank were mostly more negative than the measured ones. This layer's mean shift is negative from the blank and positive from the stack with no layer, so the calculation doesn't show which way it moves a threshold.", "threshold_shift_of_all_cells_V": {"mean": -0.164, "standard_error": 0.07, "cells": 128, "mean_from_the_stack_with_no_layer": 0.1}, "r2SCAN": {"vacuum_step_hafnia_less_silica_eV": -2.627, "slab_gap_eV": 3.602, "highest_filled_state_shares": {"O": 0.94, "Si": 0.01, "Hf": 0.0, "Ta": 0.0, "Gd": 0.05}, "lowest_empty_state_shares": {"O": 0.15, "Si": 0.0, "Hf": 0.85, "Ta": 0.0, "Gd": 0.0}, "threshold_shift_V": 1.001, "largest_force_left_eV_per_angstrom": 0.318, "dopants": {"Gd": {"effective_coordination_number": 4.86, "oxygen_bond_angstrom": 2.273, "share_of_its_oxygens_on_Si": 0.5, "share_of_its_oxygens_on_Hf": 0.31}, "Ta": {"effective_coordination_number": 4.24, "oxygen_bond_angstrom": 1.896, "share_of_its_oxygens_on_Si": 0.24, "share_of_its_oxygens_on_Hf": 0.35}}, "Si_O_Si_bridges": 42, "oxygens_on_one_Si": 12, "O_O_bonds": 0}, "structure_from_the_learned_potentials": {"cell_angstrom": [10.5, 10.5, 30.0], "elements": "O Si O O O O O O O O O O O Si Si Si O O Si Si O O O O Si Si O Si Si O Si O Si O O O O Si O Si Si O O O Si O O O O O Si O O O O O O O Si O Si O Si O O Si Si Si Si O O O O Hf O O O Hf O O O Hf O O Hf O O Hf Hf O O Hf O O O O Hf O O O O Hf Hf O Hf O Hf Hf O Hf O O O Hf O O Hf O O Hf O O O Hf Hf O Hf O O O O Hf Hf O O Hf O O O O O Hf O O Ta O O O O Ta O O Ta Ta O O Gd O O O Gd O O O O O Gd Gd", "tags": "100110001110111100110010000011100110110001111101011010011110000111001100121121222111221122211111122121222221211212221121221121112212211221112221111111111111111111111111", "positions_angstrom": [[7.164, 9.22, 11.973], [8.002, 7.991, 6.289], [7.133, 3.147, 7.66], [8.012, 6.429, 9.575], [1.156, 6.12, 10.822], [8.863, 3.274, 5.752], [6.727, 7.056, 5.902], [1.797, 2.548, 8.739], [9.078, 7.914, 13.21], [3.056, 2.778, 14.388], [3.09, 7.925, 10.125], [3.029, 1.208, 6.825], [9.594, 10.254, 12.305], [5.766, 9.959, 12.209], [8.957, 3.434, 12.85], [2.022, 4.014, 14.003], [7.755, 9.486, 5.627], [6.931, 1.698, 5.403], [4.93, 4.691, 11.616], [1.582, 9.433, 16.267], [6.109, 5.636, 8.035], [7.339, 0.576, 7.763], [0.146, 3.758, 10.272], [2.779, 5.827, 8.64], [5.842, 5.8, 6.448], [6.678, 1.872, 8.53], [9.803, 2.257, 8.208], [6.895, 0.259, 6.205], [4.412, 8.793, 9.683], [1.691, 4.138, 12.453], [0.536, 4.761, 11.468], [10.271, 7.116, 8.42], [10.006, 3.238, 6.889], [1.618, 0.602, 12.668], [5.086, 4.484, 13.192], [5.298, 10.439, 6.207], [6.075, 5.526, 10.823], [6.416, 2.328, 11.4], [10.113, 4.796, 7.335], [2.876, 5.554, 7.041], [8.895, 7.682, 9.078], [7.134, 1.812, 10.05], [7.544, 3.224, 12.118], [4.894, 9.589, 13.496], [8.77, 8.902, 11.983], [10.014, 2.245, 12.646], [8.03, 8.326, 7.874], [3.59, 5.456, 11.121], [1.516, 6.285, 6.456], [1.913, 0.398, 15.703], [0.185, 0.893, 12.027], [4.183, 9.732, 8.372], [5.974, 1.102, 12.366], [0.881, 2.665, 6.24], [4.234, 6.1, 6.317], [9.171, 8.542, 10.419], [2.192, 8.38, 15.15], [4.83, 9.789, 10.882], [2.648, 6.355, 10.165], [3.01, 3.944, 6.847], [10.464, 6.344, 6.996], [6.355, 4.455, 5.633], [4.367, 0.51, 7.41], [9.686, 4.832, 12.387], [0.284, 1.117, 10.409], [6.411, 6.322, 9.474], [2.219, 2.569, 7.159], [7.271, 3.165, 6.047], [0.358, 2.39, 9.448], [5.616, 7.74, 9.438], [9.401, 7.14, 5.99], [5.075, 1.674, 8.313], [9.209, 7.318, 18.917], [9.154, 10.171, 24.169], [4.107, 10.192, 19.949], [9.417, 9.796, 19.276], [5.654, 8.708, 22.776], [9.183, 5.996, 20.488], [2.154, 0.931, 22.589], [2.155, 3.456, 22.777], [7.405, 0.965, 24.545], [7.617, 8.676, 19.106], [4.085, 4.882, 20.358], [9.243, 4.667, 18.93], [7.403, 7.589, 23.066], [3.902, 6.215, 24.537], [3.84, 3.53, 17.006], [3.814, 3.381, 18.995], [2.154, 10.173, 24.17], [3.905, 9.023, 24.597], [9.152, 0.925, 22.586], [5.698, 0.937, 20.375], [7.362, 2.14, 20.944], [5.682, 2.432, 18.974], [9.141, 5.86, 15.844], [5.603, 7.785, 19.067], [7.462, 3.565, 19.01], [3.904, 0.965, 24.54], [2.154, 8.706, 22.778], [1.14, 6.313, 16.715], [5.655, 6.182, 22.584], [2.085, 5.796, 20.541], [3.904, 2.34, 23.07], [9.154, 3.451, 22.781], [5.654, 4.924, 24.166], [7.401, 3.775, 24.596], [3.903, 7.592, 23.067], [0.259, 3.338, 19.3], [7.403, 9.023, 24.592], [3.61, 8.38, 19.138], [6.116, 5.32, 18.472], [0.405, 3.772, 24.596], [7.465, 7.406, 20.85], [5.655, 10.174, 24.169], [9.156, 8.702, 22.778], [0.401, 6.213, 24.546], [8.955, 0.81, 20.508], [3.846, 7.358, 20.92], [9.158, 6.175, 22.585], [2.297, 0.784, 20.461], [2.148, 6.18, 22.587], [3.905, 3.774, 24.595], [0.088, 3.173, 17.26], [0.421, 8.396, 18.857], [0.404, 7.586, 23.071], [8.549, 3.45, 14.423], [5.731, 6.122, 20.431], [1.558, 9.553, 20.059], [0.405, 9.022, 24.597], [7.404, 6.216, 24.537], [7.633, 9.812, 15.32], [2.154, 4.924, 24.169], [7.403, 2.338, 23.071], [0.338, 7.281, 20.927], [3.915, 2.098, 20.896], [0.404, 2.337, 23.07], [5.654, 3.457, 22.775], [3.854, 6.69, 17.442], [5.094, 3.17, 11.0], [0.425, 1.806, 20.823], [5.657, 0.931, 22.588], [9.154, 4.923, 24.169], [0.402, 0.963, 24.541], [7.736, 3.566, 16.956], [9.307, 4.082, 16.037], [5.149, 1.146, 15.545], [2.005, 4.383, 19.032], [7.231, 10.111, 20.574], [7.44, 7.761, 17.149], [5.836, 6.733, 17.095], [2.002, 7.113, 19.094], [7.338, 4.85, 20.642], [2.642, 6.682, 15.945], [6.082, 10.124, 16.21], [5.85, 5.626, 15.676], [0.335, 4.698, 20.873], [5.198, 3.572, 15.13], [0.065, 9.01, 16.698], [6.542, 10.281, 18.059], [2.246, 1.894, 18.753], [1.972, 2.465, 16.472], [5.082, 8.527, 16.283], [2.365, 9.149, 17.655], [0.752, 3.756, 14.971], [8.996, 2.141, 19.068], [2.804, 5.351, 14.615], [3.318, 0.502, 13.892], [8.96, 8.007, 15.331]]}, "structure_after_r2SCAN": {"cell_angstrom": [10.5, 10.5, 30.0], "elements": "O Si O O O O O O O O O O O Si Si Si O O Si Si O O O O Si Si O Si Si O Si O Si O O O O Si O Si Si O O O Si O O O O O Si O O O O O O O Si O Si O Si O O Si Si Si Si O O O O Hf O O O Hf O O O Hf O O Hf O O Hf Hf O O Hf O O O O Hf O O O O Hf Hf O Hf O Hf Hf O Hf O O O Hf O O Hf O O Hf O O O Hf Hf O Hf O O O O Hf Hf O O Hf O O O O O Hf O O Ta O O O O Ta O O Ta Ta O O Gd O O O Gd O O O O O Gd Gd", "tags": "100110001110111100110010000011100110110001111101011010011110000111001100121121222111221122211111122121222221211212221121221121112212211221112221111111111111111111111111", "positions_angstrom": [[7.153, 9.382, 11.958], [8.002, 7.991, 6.289], [7.133, 3.147, 7.66], [7.996, 6.45, 9.592], [1.068, 6.215, 10.749], [8.863, 3.274, 5.752], [6.727, 7.056, 5.902], [1.797, 2.548, 8.739], [9.031, 7.991, 13.197], [2.954, 3.199, 14.408], [3.007, 7.99, 10.046], [3.029, 1.208, 6.825], [9.615, 10.304, 12.332], [5.737, 10.058, 12.234], [8.832, 3.56, 12.813], [1.889, 4.38, 13.957], [7.755, 9.486, 5.627], [6.931, 1.698, 5.403], [4.851, 4.823, 11.601], [1.663, 9.99, 16.286], [6.109, 5.636, 8.035], [7.339, 0.576, 7.763], [0.113, 3.822, 10.203], [2.779, 5.827, 8.64], [5.842, 5.8, 6.448], [6.678, 1.872, 8.53], [9.803, 2.257, 8.208], [6.895, 0.259, 6.205], [4.374, 8.808, 9.696], [1.558, 4.274, 12.404], [0.426, 4.861, 11.381], [10.271, 7.116, 8.42], [10.006, 3.238, 6.889], [1.574, 0.846, 12.616], [5.027, 4.658, 13.173], [5.298, 10.439, 6.207], [6.031, 5.58, 10.802], [6.296, 2.446, 11.358], [10.113, 4.796, 7.335], [2.876, 5.554, 7.041], [8.895, 7.682, 9.078], [7.073, 1.886, 10.064], [7.402, 3.304, 12.13], [5.001, 9.858, 13.663], [8.752, 8.986, 11.967], [9.857, 2.337, 12.638], [8.03, 8.326, 7.874], [3.517, 5.603, 11.142], [1.516, 6.285, 6.456], [1.813, 0.881, 15.49], [0.104, 1.021, 12.024], [4.183, 9.732, 8.372], [5.767, 1.21, 12.261], [0.881, 2.665, 6.24], [4.234, 6.1, 6.317], [9.132, 8.582, 10.413], [2.102, 8.809, 15.224], [4.731, 9.708, 11.005], [2.573, 6.426, 10.126], [3.01, 3.944, 6.847], [10.464, 6.344, 6.996], [6.355, 4.455, 5.633], [4.367, 0.51, 7.41], [9.547, 4.925, 12.255], [0.2, 1.187, 10.412], [6.395, 6.359, 9.454], [2.219, 2.569, 7.159], [7.271, 3.165, 6.047], [0.348, 2.431, 9.433], [5.587, 7.77, 9.433], [9.401, 7.14, 5.99], [5.075, 1.674, 8.313], [8.961, 8.039, 18.913], [8.897, 10.961, 24.136], [3.87, 10.993, 20.001], [9.127, 10.531, 19.244], [5.396, 9.498, 22.742], [8.899, 6.739, 20.465], [1.897, 1.72, 22.556], [1.897, 4.246, 22.744], [7.147, 1.755, 24.512], [7.352, 9.403, 18.89], [3.817, 5.698, 20.363], [8.968, 5.384, 18.911], [7.146, 8.379, 23.032], [3.645, 7.005, 24.503], [3.604, 4.155, 16.955], [3.596, 4.216, 18.941], [1.897, 10.963, 24.137], [3.648, 9.813, 24.563], [8.895, 1.715, 22.553], [5.398, 1.775, 20.442], [7.11, 2.909, 20.95], [5.419, 3.145, 18.964], [8.944, 6.238, 15.659], [5.389, 8.462, 18.96], [7.204, 4.288, 18.97], [3.647, 1.755, 24.507], [1.897, 9.496, 22.745], [0.924, 6.693, 16.616], [5.397, 6.972, 22.551], [1.872, 6.628, 20.474], [3.646, 3.13, 23.036], [8.896, 4.241, 22.747], [5.397, 5.714, 24.132], [7.144, 4.565, 24.562], [3.645, 8.381, 23.034], [0.027, 4.129, 19.282], [7.146, 9.813, 24.559], [3.468, 9.204, 19.112], [5.775, 5.884, 18.504], [0.148, 4.562, 24.562], [7.194, 8.184, 20.835], [5.398, 10.964, 24.136], [8.898, 9.492, 22.744], [0.144, 7.003, 24.512], [8.665, 1.553, 20.453], [3.62, 8.158, 20.913], [8.9, 6.965, 22.551], [2.058, 1.603, 20.442], [1.891, 6.969, 22.553], [3.647, 4.564, 24.562], [-0.09, 3.767, 17.279], [0.134, 9.148, 18.988], [0.146, 8.376, 23.037], [8.433, 3.683, 14.389], [5.501, 6.877, 20.401], [1.286, 10.429, 19.953], [0.147, 9.812, 24.564], [7.146, 7.006, 24.504], [7.672, 10.108, 14.995], [1.896, 5.713, 24.135], [7.146, 3.128, 23.038], [0.096, 8.102, 20.901], [3.646, 2.945, 20.908], [0.147, 3.127, 23.036], [5.396, 4.247, 22.742], [3.631, 7.185, 17.385], [4.965, 3.29, 10.993], [0.177, 2.628, 20.81], [5.399, 1.721, 22.555], [8.897, 5.712, 24.136], [0.144, 1.753, 24.508], [7.5, 4.127, 16.924], [9.126, 4.487, 15.96], [5.146, 1.594, 15.304], [1.776, 5.18, 19.031], [6.886, 10.94, 20.263], [7.32, 8.146, 17.078], [5.632, 7.263, 16.984], [1.822, 7.982, 19.016], [7.097, 5.613, 20.619], [2.462, 7.04, 15.876], [6.014, 10.432, 15.703], [5.631, 6.103, 15.609], [0.099, 5.54, 20.817], [5.164, 3.964, 15.187], [0.18, 9.566, 16.878], [6.522, 10.675, 17.541], [2.065, 2.704, 18.774], [1.801, 2.889, 16.463], [4.968, 8.89, 16.077], [2.677, 10.099, 17.538], [0.596, 4.125, 14.915], [8.751, 2.882, 19.068], [2.589, 5.793, 14.431], [3.339, 1.019, 13.722], [9.06, 8.399, 15.31]]}, "run_times": ["melt and quench of 2 cells with the learned potential PET-MAD, 64 runs (168 atoms): 2,312 to 5,656 s each on 4 vCPUs (AMD EPYC, Intel Xeon).", "r²SCAN relaxation in VASP, 128 runs (168 atoms): 1,260 to 5,704 s each on 16 vCPUs (AMD EPYC, Intel Xeon).", "HSE06 single point in VASP, 4 runs (168 atoms): 2,047 to 4,325 s each on 16 vCPUs (AMD EPYC)."]}